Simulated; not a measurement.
{"material": "α-In₂Se₃ (fourfold side down) on α-In₂Se₃ (fourfold side up), antiparallel, under a vertical pressure of 0.5 GPa", "series": ["α-In₂Se₃ (fourfold side down) on α-In₂Se₃ (fourfold side up), antiparallel: the vertical pressure changes"], "method": "Plane-wave PAW DFT in VASP, with static nuclei and a dipole correction, for a free-standing stack. It's relaxed in r²SCAN+rVV10 at 380 eV and 9×9 k-points, and again in each of rev-vdW-DF2, optB86b-vdW and LDA, on that method's own lattice. The lattice is the lone layer's. HSE06-D3(BJ) gives single points on the r²SCAN+rVV10 structures, at 350 eV and 6×6 k-points. Levels are generalised Kohn–Sham ones, on the mesh and the lines of symmetry, or for HSE06 on its mesh and at the main method's edges and valleys. Spin–orbit coupling is left out unless it's named, and starts with spin were tried in r²SCAN+rVV10. Each layer's type of structure is assumed, and it may never have been made in that form. The whole upper layer is shifted along the cell's long diagonal, and at each shift only its mean place in the plane is held. Each stacking keeps its symmetry, which in the hollows is threefold. Barriers and stresses are read from a Fourier series through those energies and slopes. The pressure is a constant force on the outermost atoms, whose work the energies include. Real bilayers switch by moving their walls, so the barrier gives no coercive field. The FFT grids are set by hand, so that compared runs share them, and VASP warns wherever one is under its accurate size.", "definitions": "In the eclipsed stacking the facing anions lie over each other, and the hollow ones are a third and two thirds of the cell's long diagonal from it. A stacking's letters are its planes' sites from the bottom, with capitals for the anions and a space between layers. Two layers are parallel if the sites run the same way from the first plane of each to its second. The binding energy is against the layers alone on the same lattice, per area of one interface, and a spacing is between the facing planes of atoms. The potential's step is the electrostatic potential in the vacuum above less that below, and so is positive where the dipole points up. An electron's vacuum level is that much higher below than above. The polarisation is the dipole per area, which is ε₀ times the step. The moved electrons are those that cross the middle of a gap as the layers are put together.", "known_errors": ["Against measurements, r²SCAN+rVV10's mean absolute error, as a share of their mean, is 16% for the steps of BN's and four dichalcogenides' parallel stacks of 2 to 6 layers (chiefly Wang et al., arXiv:2108.07659, and Cao et al., arXiv:2407.20303; 14 values, mostly too low; 18% in changes between like cases, with 13 of 16 the right way; mark met); 2.8% for a BN bilayer's steps up to 1.7 GPa (arXiv:2609.30491; 5 values, mostly too high; 13% in changes between like cases, with 10 of 10 the right way; mark met); 6% for the splittings at K between the layers of WSe₂ (2 values; 36% in changes between like cases, with 1 of 1 the right way; mark met); 7% for bilayers' shear modes (10 values, mostly too low; 29% in changes between like cases, with 4 of 4 the right way; mark met); 6% for their breathing modes (7 values, mostly too low; 48% in changes between like cases, with 5 of 5 the right way; mark met); 51% for a shear wall's width in WS₂ (Weston et al., arXiv:1911.12664, who don't define it; 1 value, too high; mark missed); 0.3% for hexagonal layers' lattice constants, against their bulk crystals' (11 values, mostly too high; 2.2% in changes between like cases, with 53 of 53 the right way; mark met); 1.6% for the distances between layers' middles, against their bulk crystals' (13 values, mostly too high; 3.4% in changes between like cases, with 67 of 67 the right way; mark met). The marks are our own, and were set beforehand.", "Barriers and binding energies weren't checked against measurements. In an early sample of these bilayers, the bridge's energy differs from the RPA's by 6% (40 cases, and 30% at worst) in r²SCAN+rVV10, and by 77% (40 cases, mostly above, and 124% at worst) in HSE06-D3(BJ). Neither the RPA nor HSE06-D3(BJ) has its own spacings, on which that energy depends steeply.", "The LDA has no long-range dispersion. Its binding energies in an early sample of bilayers differ from r²SCAN+rVV10's by 34% (144 cases, mostly below, and 50% at worst).", "In an early sample, Quantum ESPRESSO differs from VASP by 7% (47 cases, mostly below, and at worst −9.9 against +1.9 mV) in the step, and 11% (56 cases, mostly below, and 18% at worst) in the bridge's energy. Each such percentage is the sum of the differences' sizes over the sum of the values'. A later case can differ by more than the sample's worst.", "A Janus layer's own step differs between the codes through Quantum ESPRESSO's potentials, which were made for PBE. In one MoSSe layer its step is 11% under VASP's with PseudoDojo's and 5% over with SG15's, while harder potentials move VASP's by under 2%.", "Band edges and gaps weren't checked against measurements. These methods' gaps, HSE06's included, are usually under a free layer's quasiparticle gap.", "Sliding needn't be the easiest way out of a hollow, since a layer of this type can also change into its β form. "], "doubts": ["Some of these results are doubtful; see the notes after them."], "layers_from_the_bottom": [{"layer": "α-In₂Se₃ (fourfold side up)", "structure": "of α-In₂Se₃'s type", "r²SCAN+rVV10": {"own_lattice_constant_A": 4.028, "strain_percent": 0.0, "size_of_its_own_step_V": 1.364}}, {"layer": "α-In₂Se₃ (fourfold side down)", "structure": "of α-In₂Se₃'s type", "r²SCAN+rVV10": {"own_lattice_constant_A": 4.028, "strain_percent": 0.0, "size_of_its_own_step_V": 1.364}}], "symmetry": "The two hollow stackings are each other's mirror images, with the same energy and opposite dipoles. So only the first is listed, and the bridge and the eclipsed stacking have no vertical dipole.", "lattice_constant_A": {"r²SCAN+rVV10": 4.028, "rev-vdW-DF2": 4.057, "optB86b-vdW": 4.047, "LDA": 3.982}, "stackings": {"first hollow": {"sites": "AcBbA BcCaB", "spacing_A": {"r²SCAN+rVV10": 3.035, "rev-vdW-DF2": 2.932, "optB86b-vdW": 2.929, "LDA": 2.811}, "potential's_step_mV": {"r²SCAN+rVV10": -1.2, "rev-vdW-DF2": -12.7, "optB86b-vdW": -12.7, "LDA": -15.8, "HSE06-D3(BJ)": 0.6}, "upward_force_left_on_the_upper_layer_eV_per_A_per_cell": {"HSE06-D3(BJ)": -0.103}, "electrons_moved_up_1e12_per_cm2": {"r²SCAN+rVV10": [0.44]}, "rise_of_the_mean_potential_at_the_atoms_between_the_layers_mV": {"r²SCAN+rVV10": -2.5, "rev-vdW-DF2": -13.2, "rev-vdW-DF2 with spin–orbit coupling": -13.1, "optB86b-vdW": -13.1, "LDA": -17.6, "HSE06": 0.1}, "shear_mode_of_rigid_layers_per_cm": {"r²SCAN+rVV10": 13.4, "optB86b-vdW": 13.8, "LDA": 14.6}, "breathing_mode_of_rigid_layers_per_cm": {"r²SCAN+rVV10": 24.0, "rev-vdW-DF2": 24.1, "optB86b-vdW": 24.3, "LDA": 25.4}, "gap_eV": {"r²SCAN+rVV10": 0.931, "rev-vdW-DF2": 0.457, "rev-vdW-DF2 with spin–orbit coupling": 0.428, "optB86b-vdW": 0.49, "LDA": 0.478, "HSE06": 1.283}, "valence_and_conduction_edges_against_the_vacuum_above_eV": {"r²SCAN+rVV10": [-6.714, -5.783], "rev-vdW-DF2": [-6.486, -6.03], "rev-vdW-DF2 with spin–orbit coupling": [-6.437, -6.01], "optB86b-vdW": [-6.448, -5.958], "LDA": [-6.489, -6.012], "HSE06": [-6.964, -5.681]}, "their_places": {"r²SCAN+rVV10": ["0.30 of the way from Γ to M, with 24% and 76% on the layers from the bottom", "Γ, with 48% and 52% on the layers from the bottom"], "rev-vdW-DF2 with spin–orbit coupling": ["Γ, with 1% and 99% on the layers from the bottom", "Γ, with 48% and 52% on the layers from the bottom"], "HSE06": ["0.30 of the way from Γ to M, with 46% and 55% on the layers from the bottom", "Γ, with 48% and 52% on the layers from the bottom"]}}, "bridge": {"sites": "midway between the hollows", "energy_over_the_first_hollow_meV_per_cell": {"r²SCAN+rVV10": 25.9, "LDA": 28.01, "HSE06-D3(BJ)": 35.99}, "spacing_A": {"r²SCAN+rVV10": 3.167, "LDA": 2.958}, "upward_force_left_on_the_upper_layer_eV_per_A_per_cell": {"HSE06-D3(BJ)": -0.098}}, "eclipsed": {"sites": "AcBbA AbBcA", "energy_over_the_first_hollow_meV_per_cell": {"r²SCAN+rVV10": 124.36, "LDA": 120.63, "HSE06-D3(BJ)": 176.98}, "spacing_A": {"r²SCAN+rVV10": 3.78, "rev-vdW-DF2": 3.709, "optB86b-vdW": 3.699, "LDA": 3.631}, "upward_force_left_on_the_upper_layer_eV_per_A_per_cell": {"HSE06-D3(BJ)": -0.088}}}, "sliding_between_the_hollows": {"change_in_the_step_from_the_first_to_the_second_mV": {"r²SCAN+rVV10": 2.4, "rev-vdW-DF2": 25.4, "optB86b-vdW": 25.3, "LDA": 31.6, "HSE06-D3(BJ)": -1.2}, "half_the_change_in_polarisation_pC_per_m": {"r²SCAN+rVV10": 0.011, "rev-vdW-DF2": 0.113, "optB86b-vdW": 0.112, "LDA": 0.14, "HSE06-D3(BJ)": 0.005}, "methods_agree_on_that_change's_sign": "no", "barrier_from_the_lower_hollow_meV_per_cell": {"r²SCAN+rVV10": 25.9, "LDA": 28.01}, "barrier_from_the_lower_hollow_meV_per_A2": {"r²SCAN+rVV10": 1.844, "LDA": 2.04}, "largest_shear_stress_out_of_the_lower_hollow_MPa": {"r²SCAN+rVV10": 398.0, "LDA": 455.0}}, "lone_wall_between_opposite_domains": {"model": "These are worked out from each method's sliding curve and the layer's stiffness, by the continuum Frenkel–Kontorova model of two flat sheets that share the strain, and not from a cell with a wall in it. A shear wall runs along the slip, and a tensile one across it. The width is the slip over its steepest gradient.", "layer's_C11_and_C12_N_per_m": {"r²SCAN+rVV10": [75.8, 30.2], "rev-vdW-DF2": [66.2, 25.6], "optB86b-vdW": [67.0, 26.5], "LDA": [71.7, 30.3]}, "shear_wall's_energy_eV_per_nm": {"r²SCAN+rVV10": 0.746, "optB86b-vdW": 0.708, "LDA": 0.745}, "shear_wall's_width_nm": {"r²SCAN+rVV10": 3.23, "optB86b-vdW": 3.01, "LDA": 2.89}, "tensile_wall's_energy_eV_per_nm": {"r²SCAN+rVV10": 1.36, "optB86b-vdW": 1.287, "LDA": 1.387}, "tensile_wall's_width_nm": {"r²SCAN+rVV10": 5.89, "optB86b-vdW": 5.48, "LDA": 5.38}}, "r²SCAN+rVV10_along_the_long_diagonal": {"shift_from_the_eclipsed_stacking_A": [0.0, 2.325, 2.907, 3.488], "energy_meV_per_cell": [124.36, 0.0, 12.24, 25.9], "spacing_A": [3.78, 3.035, 3.079, 3.167], "potential's_step_mV": [0.0, -1.2, -1.1, 0.0]}, "r²SCAN+rVV10_structure_in_the_first_hollow": {"cell_A": [[3.4881, -2.0138, 0.0], [3.4881, 2.0138, 0.0], [0.0, 0.0, 31.0]], "fractional_positions": {"Se": "0.0000 0.0000 0.2339; 0.3333 0.3333 0.3303; 0.0000 0.0000 0.4511; 0.3333 0.3333 0.5490; 0.6667 0.6667 0.6697; 0.3333 0.3333 0.7661", "In": "0.6667 0.6667 0.2761; 0.3333 0.3333 0.4111; 0.6667 0.6667 0.5889; 0.0000 0.0000 0.7239"}}, "notes_on_the_results": {"doubts": ["A layer's own planes slip into another stacking at these shifts from the eclipsed one, with these energies a cell over the first hollow: in r²SCAN+rVV10 at 1.2 Å (−11 meV); in rev-vdW-DF2 at 1.2 Å (−33 meV); in optB86b-vdW at 1.2 Å (−47 meV); in LDA at 1.1 Å (−44 meV). Holding its mean place shears it, which can set that off. Those points are left out below, and where one lies between the hollows no barrier, stress or wall is given. In the hollows the layers may keep their form only by symmetry."]}, "run_times": ["r²SCAN+rVV10 relaxation in VASP, 3 runs (5 atoms): 115 to 255 s each on 8 vCPUs (AMD EPYC, Intel Xeon).", "r²SCAN+rVV10 relaxation in VASP, 10 runs (5 to 10 atoms): 216 to 2,008 s each on 16 vCPUs (AMD EPYC).", "r²SCAN+rVV10 single point and bands in VASP (10 atoms): 373 s on 16 vCPUs (AMD EPYC).", "r²SCAN+rVV10 single points in VASP (10 atoms): 592 s on 16 vCPUs (AMD EPYC).", "rev-vdW-DF2 relaxation in VASP, 6 runs (5 to 10 atoms): 88 to 337 s each on 8 vCPUs (AMD EPYC, Intel Xeon).", "rev-vdW-DF2 relaxation in VASP, 3 runs (10 atoms): 446 to 1,411 s each on 16 vCPUs (AMD EPYC).", "rev-vdW-DF2 single point and bands in VASP (10 atoms): 119 s on 16 vCPUs (Intel Xeon).", "rev-vdW-DF2 single point and bands with spin–orbit coupling in VASP (10 atoms): 542 s on 32 vCPUs (AMD EPYC).", "rev-vdW-DF2 single points in VASP (10 atoms): 443 s on 8 vCPUs (AMD EPYC).", "optB86b-vdW relaxation in VASP, 6 runs (5 to 10 atoms): 81 to 316 s each on 8 vCPUs (AMD EPYC).", "optB86b-vdW relaxation in VASP, 4 runs (10 atoms): 421 to 1,865 s each on 16 vCPUs (AMD EPYC, Intel Xeon).", "optB86b-vdW single point and bands in VASP (10 atoms): 90 s on 16 vCPUs (AMD EPYC).", "optB86b-vdW single points in VASP (10 atoms): 475 s on 8 vCPUs (AMD EPYC).", "LDA relaxation in VASP, 6 runs (5 to 10 atoms): 32 to 228 s each on 8 vCPUs (AMD EPYC).", "LDA relaxation in VASP, 3 runs (10 atoms): 336 to 1,538 s each on 16 vCPUs (AMD EPYC, Intel Xeon).", "LDA single point and bands in VASP (10 atoms): 135 s on 16 vCPUs (AMD EPYC).", "LDA single points in VASP (10 atoms): 340 s on 8 vCPUs (AMD EPYC).", "HSE06-D3(BJ) single point in VASP, 3 runs (10 atoms): 739 to 1,885 s each on 32 vCPUs (AMD EPYC, Intel Xeon).", "r²SCAN+rVV10 single points with spin in VASP (10 atoms): 828 s on 16 vCPUs (AMD EPYC).", "r²SCAN+rVV10 single points of the layers, together and alone, in VASP (10 atoms): 510 s on 16 vCPUs (AMD EPYC)."]}